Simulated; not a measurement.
{"conductor": "W (bcc)", "boundary": "Σ3 (110) twist boundary", "disorientation_deg": 60.0, "guest": "B", "series": ["The resistance that guests add to the Σ3 (110) twist boundary of W (bcc)", "The resistance that B adds to conductors' grain boundaries"], "method": "Landauer transmission at zero bias between two semi-infinite perfect crystals, from plane-wave PAW DFT in our DFT code, in r²SCAN, PBEsol, LAK (the meta-GGA of Lebeda, Aschebrock and Kümmel) and PBEsol+SOC (with spin–orbit coupling), all on one structure. The junction's potential comes from a slab of 70 atoms, with about 15 Å or more of each crystal, k-points that span 38 Å or more, a Gaussian smearing of 0.1 eV and no search for lower electronic states. Each crystal's potential comes from a bulk run of its own. The plane waves fade out smoothly around 330 eV in r²SCAN, 330 eV in PBEsol, 570 eV in LAK and 330 eV in PBEsol+SOC. The conductance per area, G, is averaged over the electrons' energies at 300 K, with the atoms at rest, and is summed over 1,852 inequivalent k-points in r²SCAN, which the program refined. With G₁ and G₂ the perfect crystals' ballistic conductances, the specific resistance is 1/G − (1/G₁ + 1/G₂)/2, a formula that takes the arriving electrons' directions to be randomised. 1 fΩ m² is 10⁻¹⁵ Ω m². Those sizes and methods are of the cell with 4.69 guests per nm². The clean boundary has the same cutoffs, in its own repeat.", "structure_found_by": "The clean boundary is flat, ordered and at 0 K. 3,055 trials on interatomic potentials, ranked by the learned potential PET-MAD, proposed its forms. r²SCAN relaxed the best in a periodic bicrystal, whose boundaries are about 15 Å apart, and this is the lowest that ended soundly, or the simplest that ties with it. It was then set between two perfect crystals at r²SCAN's lattice, which were held at the offset of that bicrystal's grains, and r²SCAN relaxed the 20 Å between them again, in a slab with about 7 Å or more of each. At 1.17 guests per nm², a learned potential proposed the guest's sites, r²SCAN relaxed 7 of them, and the lowest sound one was taken. Each denser cell starts from that site in a smaller repeat, with no new search, so it needn't be the lowest form at its coverage, and whether it would form wasn't calculated. Every cell was relaxed as a bicrystal with guests at one of its two boundaries, whose grains could part and slide, and then between perfect crystals as the clean one was. The guests are an ordered array, and not a random one. The dilute guest had no moment over 0.1 μB, so no cell has spin.", "tests": "On 15 ordered grain boundaries in 11 conductors, 25 Å of each crystal in the slab changed the resistance by at most 0.5%. Relaxing a region about 10 Å thicker around each of those boundaries changed its resistance by at most 2%. As a second code, SIESTA with TBtrans repeated 200 of our smaller ordered boundaries in PBEsol, on the same structures and by the same formula. Of those, 95 had a guest, and 183 were drawn at random. It gave no result on 2 more. Our DFT code's whole resistance differed from SIESTA's by a median 1.3%, and by at most 20%. In seven null tests, in which the guest was the host's own atom in a shaken supercell, the resistance came within 1.5% of the clean boundary's, and our margin for a real change is twice that. Without the refined run, what the guests add in the main method moved by a median 0.2% of the clean boundary's resistance, and by at most 3%, in 51 cells of 19 cases. A null test at copper's coherent twin was then 3.6% off, so without that run the margin is 7% at a boundary that reflects under a tenth.", "lab_check": "We found no usable measurement of what a known amount of an impurity adds to a boundary's resistance. On elemental metals' clean boundaries this method missed its lab check, as in earlier studies, since real polycrystals resisted up to several times as much.", "the_dilute_site": {"about": "In r²SCAN, PBEsol and RPBE, on r²SCAN's structures, scaled to each method's lattice, at a fixed length and at 0 K. A negative energy favours the boundary over the guest's lowest site in the bulk. In 20 tests, twice the area moved such an energy by about 0.04 eV on average (3 to 6% of the mean size), and by 0.2 eV at most. The lab check above isn't of these energies.", "sort": "an added atom", "distance_from_the_boundary's_plane_A": 0.08, "segregation_energy_eV": {"r²SCAN": -1.66, "PBEsol": -1.58, "RPBE": -1.5}}, "by_coverage": [{"guests_per_nm2": 1.17, "guests'_spacing_along_their_rows_and_between_those_A": [9.5, 9.0], "doubts": ["Some of these results are doubtful; see the notes after them."], "results": {"r²SCAN": {"specific_resistance_fOhm_m2": 1.38, "conductance_per_fOhm_m2": 0.3811, "perfect_crystal's_ballistic_conductance_per_fOhm_m2": 0.804, "percent_of_channels_reflected": 52.6, "percent_that_must_reflect_for_want_of_a_channel_at_the_same_wavevector_of_this_cell": 11.0, "program's_estimate_of_the_k_sum's_error_in_the_conductance_percent": 0.8}, "PBEsol": {"specific_resistance_fOhm_m2": 1.27, "conductance_per_fOhm_m2": 0.4166, "perfect_crystal's_ballistic_conductance_per_fOhm_m2": 0.885, "percent_of_channels_reflected": 52.9, "percent_that_must_reflect_for_want_of_a_channel_at_the_same_wavevector_of_this_cell": 12.0, "program's_estimate_of_the_k_sum's_error_in_the_conductance_percent": 0.7}, "LAK": {"specific_resistance_fOhm_m2": 1.69, "conductance_per_fOhm_m2": 0.3206, "perfect_crystal's_ballistic_conductance_per_fOhm_m2": 0.698, "percent_of_channels_reflected": 54.1, "percent_that_must_reflect_for_want_of_a_channel_at_the_same_wavevector_of_this_cell": 12.0, "program's_estimate_of_the_k_sum's_error_in_the_conductance_percent": 0.7}, "PBEsol+SOC": {"specific_resistance_fOhm_m2": 1.5, "conductance_per_fOhm_m2": 0.3529, "perfect_crystal's_ballistic_conductance_per_fOhm_m2": 0.749, "percent_of_channels_reflected": 52.9, "percent_that_must_reflect_for_want_of_a_channel_at_the_same_wavevector_of_this_cell": 9.0, "program's_estimate_of_the_k_sum's_error_in_the_conductance_percent": 0.9}}, "clean_boundary's_specific_resistance_fOhm_m2": {"r²SCAN": 1.51, "PBEsol": 1.35, "LAK": 2.07, "PBEsol+SOC": 1.64}, "added_resistance_fOhm_m2": {"r²SCAN": -0.13, "PBEsol": -0.08, "LAK": -0.38, "PBEsol+SOC": -0.14}, "added_as_percent_of_the_clean": {"r²SCAN": -8, "PBEsol": -6, "LAK": -18, "PBEsol+SOC": -9}, "agreement": "All 4 methods with a value have it lower the resistance, by 6% to 18%.", "in_r²SCAN": {"guest's_neighbours_within_1.25_times_its_shortest_bonds_A": {"W": [2.08, 2.08, 2.08, 2.08, 2.25, 2.25]}, "widening_over_the_clean_boundary_A": 0.06, "grains'_slide_from_the_start_A": 0.03, "largest_change_in_a_distance_under_3.5_A_from_the_start_A": 0.01, "guest's_Bader_charge_e": -1.29}, "notes_on_the_results": {"doubts": ["The methods differ by more than twofold on what the guest adds, so its size is unsettled.", "In r²SCAN and PBEsol and LAK and PBEsol+SOC this cell or the clean one lacks the second, refined self-consistent run, so their difference is less sure."]}}, {"guests_per_nm2": 2.35, "guests'_spacing_along_their_rows_and_between_those_A": [5.5, 7.8], "doubts": ["Some of these results are doubtful; see the notes after them."], "results": {"r²SCAN": {"specific_resistance_fOhm_m2": 1.38, "conductance_per_fOhm_m2": 0.381, "perfect_crystal's_ballistic_conductance_per_fOhm_m2": 0.803, "percent_of_channels_reflected": 52.6, "percent_that_must_reflect_for_want_of_a_channel_at_the_same_wavevector_of_this_cell": 14.0, "program's_estimate_of_the_k_sum's_error_in_the_conductance_percent": 0.8}, "PBEsol": {"specific_resistance_fOhm_m2": 1.26, "conductance_per_fOhm_m2": 0.4184, "perfect_crystal's_ballistic_conductance_per_fOhm_m2": 0.886, "percent_of_channels_reflected": 52.8, "percent_that_must_reflect_for_want_of_a_channel_at_the_same_wavevector_of_this_cell": 15.0, "program's_estimate_of_the_k_sum's_error_in_the_conductance_percent": 0.7}, "LAK": {"specific_resistance_fOhm_m2": 1.62, "conductance_per_fOhm_m2": 0.3279, "perfect_crystal's_ballistic_conductance_per_fOhm_m2": 0.699, "percent_of_channels_reflected": 53.1, "percent_that_must_reflect_for_want_of_a_channel_at_the_same_wavevector_of_this_cell": 14.0, "program's_estimate_of_the_k_sum's_error_in_the_conductance_percent": 0.8}, "PBEsol+SOC": {"specific_resistance_fOhm_m2": 1.5, "conductance_per_fOhm_m2": 0.3531, "perfect_crystal's_ballistic_conductance_per_fOhm_m2": 0.75, "percent_of_channels_reflected": 52.9, "percent_that_must_reflect_for_want_of_a_channel_at_the_same_wavevector_of_this_cell": 11.0, "program's_estimate_of_the_k_sum's_error_in_the_conductance_percent": 0.9}}, "clean_boundary's_specific_resistance_fOhm_m2": {"r²SCAN": 1.51, "PBEsol": 1.35, "LAK": 2.07, "PBEsol+SOC": 1.64}, "added_resistance_fOhm_m2": {"r²SCAN": -0.13, "PBEsol": -0.09, "LAK": -0.45, "PBEsol+SOC": -0.14}, "added_as_percent_of_the_clean": {"r²SCAN": -8, "PBEsol": -6, "LAK": -22, "PBEsol+SOC": -9}, "agreement": "All 4 methods with a value have it lower the resistance, by 6% to 22%.", "in_r²SCAN": {"guest's_neighbours_within_1.25_times_its_shortest_bonds_A": {"W": [2.07, 2.07, 2.08, 2.08, 2.24, 2.24]}, "widening_over_the_clean_boundary_A": 0.13, "grains'_slide_from_the_start_A": 0.12, "largest_change_in_a_distance_under_3.5_A_from_the_start_A": 0.12, "guest's_Bader_charge_e": -1.3}, "notes_on_the_results": {"doubts": ["The methods differ by more than twofold on what the guest adds, so its size is unsettled.", "In r²SCAN and PBEsol and LAK and PBEsol+SOC this cell or the clean one lacks the second, refined self-consistent run, so their difference is less sure."]}}, {"guests_per_nm2": 4.69, "guests'_spacing_along_their_rows_and_between_those_A": [2.7, 7.8], "doubts": ["Some of these results are doubtful; see the notes after them."], "results": {"r²SCAN": {"specific_resistance_fOhm_m2": 1.73, "conductance_per_fOhm_m2": 0.3364, "perfect_crystal's_ballistic_conductance_per_fOhm_m2": 0.803, "percent_of_channels_reflected": 58.1, "percent_that_must_reflect_for_want_of_a_channel_at_the_same_wavevector_of_this_cell": 17.0, "program's_estimate_of_the_k_sum's_error_in_the_conductance_percent": 0.7}, "PBEsol": {"specific_resistance_fOhm_m2": 1.57, "conductance_per_fOhm_m2": 0.3707, "perfect_crystal's_ballistic_conductance_per_fOhm_m2": 0.886, "percent_of_channels_reflected": 58.2, "percent_that_must_reflect_for_want_of_a_channel_at_the_same_wavevector_of_this_cell": 18.0, "program's_estimate_of_the_k_sum's_error_in_the_conductance_percent": 0.7}, "LAK": {"specific_resistance_fOhm_m2": 1.98, "conductance_per_fOhm_m2": 0.2932, "perfect_crystal's_ballistic_conductance_per_fOhm_m2": 0.698, "percent_of_channels_reflected": 58.0, "percent_that_must_reflect_for_want_of_a_channel_at_the_same_wavevector_of_this_cell": 16.0, "program's_estimate_of_the_k_sum's_error_in_the_conductance_percent": 0.8}, "PBEsol+SOC": {"specific_resistance_fOhm_m2": 1.86, "conductance_per_fOhm_m2": 0.3131, "perfect_crystal's_ballistic_conductance_per_fOhm_m2": 0.75, "percent_of_channels_reflected": 58.3, "percent_that_must_reflect_for_want_of_a_channel_at_the_same_wavevector_of_this_cell": 16.0, "program's_estimate_of_the_k_sum's_error_in_the_conductance_percent": 0.7}}, "clean_boundary's_specific_resistance_fOhm_m2": {"r²SCAN": 1.51, "PBEsol": 1.35, "LAK": 2.07, "PBEsol+SOC": 1.64}, "added_resistance_fOhm_m2": {"r²SCAN": 0.22, "PBEsol": 0.22, "LAK": -0.09, "PBEsol+SOC": 0.22}, "added_as_percent_of_the_clean": {"r²SCAN": 15, "PBEsol": 16, "LAK": -4, "PBEsol+SOC": 13}, "agreement": "The methods disagree on the sign.", "in_r²SCAN": {"guest's_neighbours_within_1.25_times_its_shortest_bonds_A": {"W": [2.08, 2.08, 2.09, 2.09, 2.25, 2.25]}, "widening_over_the_clean_boundary_A": 0.21, "grains'_slide_from_the_start_A": 0.15, "largest_change_in_a_distance_under_3.5_A_from_the_start_A": 0.19, "guest's_Bader_charge_e": -1.16}, "notes_on_the_results": {"doubts": ["The methods differ by more than twofold on what the guest adds, so its size is unsettled.", "In r²SCAN and PBEsol and LAK and PBEsol+SOC this cell or the clean one lacks the second, refined self-consistent run, so their difference is less sure."]}}], "the_boundary": {"about": "In r²SCAN, for the clean boundary in the periodic bicrystal. A bond joins atoms within 3.83 Å. An atom is disturbed if its neighbours lie, as a root mean square, over a tenth of the shortest bond from their places in either grain.", "lattice_constants_A": [3.169, 3.169, 3.169], "energy_J_m2": 0.885, "excess_volume_A3_per_A2": 0.08, "repeat's_area_A2": 21.3, "the_boundary's_plane_is": "no mirror or glide plane", "disturbed_atoms_per_nm2": 28.2, "net_bonds_missing_per_nm2": 9.4, "shortest_distances_A": {"bicrystal": {"W–W": 2.72}, "bulk": {"W–W": 2.74}}}, "structure_at_4.69_guests_per_nm2": {"guest's_place_among_the_atoms_between_counted_from_0": 15, "repeat_in_the_plane_A": [[7.7624, 0.0, 0.0], [0.0, 2.7444, 0.0]], "lower_crystal": {"fills_the_heights_below_A": 3.328, "vectors_A": [[0.0, -2.7444, 0.0], [2.5875, 0.9148, 0.0], [-1.2937, 0.9148, 2.2408]], "atoms_A": [["W", 6.474, 0.893, 6.689]]}, "atoms_between_A": [["W", 0.007, 2.721, 4.446], ["W", 2.594, 0.892, 4.446], ["W", 5.182, 1.805, 4.444], ["W", 6.478, 0.889, 6.69], ["W", 1.299, 1.805, 6.689], ["W", 3.89, 2.721, 6.691], ["W", 2.595, 0.889, 8.923], ["W", 5.191, 1.804, 8.93], ["W", 0.004, 2.72, 8.935], ["W", 3.907, 2.705, 11.136], ["W", 1.286, 1.818, 11.161], ["W", 6.482, 0.885, 11.192], ["W", 2.652, 0.992, 13.315], ["W", 5.175, 1.798, 13.44], ["W", 7.73, 2.653, 13.519], ["B", 1.869, 2.359, 14.68], ["W", 3.772, 2.651, 15.843], ["W", 6.329, 1.803, 15.922], ["W", 1.089, 0.993, 16.047], ["W", 5.02, 0.882, 18.167], ["W", 2.454, 1.814, 18.199], ["W", 7.594, 2.703, 18.225], ["W", 3.737, 2.715, 20.422], ["W", 6.312, 1.8, 20.427], ["W", 1.146, 0.885, 20.434], ["W", 7.612, 2.714, 22.67], ["W", 2.44, 1.798, 22.672], ["W", 5.024, 0.882, 22.671]], "upper_crystal": {"fills_the_heights_above_A": 23.791, "vectors_A": [[2.5875, -0.9148, 0.0], [0.0, 2.7444, 0.0], [-1.2937, -0.9148, 2.2408]], "atoms_A": [["W", 8.908, 0.884, 20.429]]}}, "run_times": ["r²SCAN relaxation between two leads, in our DFT code, 2 runs (45 to 46 atoms): 44 to 110 s each on 16 vCPUs (AMD EPYC, Intel Xeon 6975P-C).", "r²SCAN relaxation of a bicrystal and its third vector, in our DFT code, 4 runs (78 to 157 atoms): 49 to 255 s each on 32 vCPUs (AMD EPYC, Intel Xeon).", "r²SCAN relaxation between two leads, in our DFT code, 2 runs (91 to 181 atoms): 103 to 254 s each on 32 vCPUs (AMD EPYC).", "r²SCAN transmission in our DFT code, 2 runs (139 to 277 atoms): 2,636 to 9,599 s each on 32 vCPUs (AMD EPYC).", "PBEsol transmission in our DFT code, 2 runs (139 to 277 atoms): 2,391 to 10,207 s each on 32 vCPUs (AMD EPYC).", "LAK transmission in our DFT code, in which at least one calculation stopped for want of memory (277 atoms): 450 s on 32 vCPUs (AMD EPYC).", "LAK transmission in our DFT code (277 atoms): 1,127 s on one H100.", "PBEsol+SOC transmission in our DFT code, 2 runs (139 to 277 atoms): 1,526 to 4,985 s each on one H100.", "r²SCAN transmission in our DFT code, 2 runs (69 to 70 atoms): 1,466 to 2,024 s each on 16 vCPUs (AMD EPYC, Intel Xeon).", "PBEsol transmission in our DFT code, 2 runs (69 to 70 atoms): 1,465 to 2,517 s each on 16 vCPUs (AMD EPYC, Intel Xeon 6975P-C).", "LAK transmission in our DFT code, 2 runs (69 to 70 atoms): 2,158 to 2,486 s each on 16 vCPUs (AMD EPYC).", "PBEsol+SOC transmission in our DFT code, 2 runs (69 to 70 atoms): 4,782 to 10,175 s each on 32 vCPUs (AMD EPYC, Intel Xeon).", "LAK transmission in our DFT code (139 atoms): 2,953 s on 32 vCPUs (AMD EPYC).", "r²SCAN relaxation of a bicrystal and its third vector, in our DFT code, 2 runs (39 to 40 atoms): 46 to 148 s each on 16 vCPUs (AMD EPYC 9755, Intel Xeon 6975P-C)."]}